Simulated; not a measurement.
{"formula": "CrThO4(IO3)2", "space_group": "P2_12_12_1", "property": "relaxed structure and formation energy", "method": {"name": "r²SCAN", "program": "our DFT code", "known_error": "On oxides and halides in our tests, it missed measured formation enthalpies by 0.07 eV per atom and volumes by 1% on average. Its competing phases and elements may have used any of our builds. Put on one zero, their energies agreed within 0.13 meV per atom in nine of ten, but about one magnetic run in fifty ended in another state."}, "notes": ["The values with spin–orbit coupling rest on a further run, with no atom moved. All the others leave it out. In our tests on ThN and ThTe, the coupling raised the formation energy by 0.01 eV per atom in our DFT code, but by 0.06 and 0.03 in VASP.", "The hull is built from a list of measured and predicted phases of these elements, in the same method. Most of those were relaxed by a learned potential and then loosely by DFT, which in a few left the potential's cell as it was.", "In our tests the cohesive energies of 22 transition metals missed by 0.4 eV per atom on average, and a compound carries its elements' errors in proportion.", "In our tests the cohesive energies of Th to Cm missed by up to 1 eV per atom.", "A label such as I1 counts that element's sites, in the structure's order.", "Our list of phases has no other structure of this formula, so none was compared.", "Thorium has no stable isotope, so this crystal is radioactive.", "In a chromate or an alkali metal's vanadate, the gap in r²SCAN can be too wide, as four were by 15 to 23% in our tests."], "structure": {"cell": {"a": 7.5, "b": 9.347, "c": 11.989}, "sites": [["Cr", "4a", 0.1906, 0.053, 0.1978], ["Th", "4a", 0.2174, 0.5221, 0.6747], ["I", "4a", 0.1482, 0.7605, 0.9553], ["I", "4a", 0.2178, 0.232, 0.9184], ["O", "4a", 0.0121, 0.6758, 0.5744], ["O", "4a", 0.0062, 0.9757, 0.245], ["O", "4a", 0.068, 0.3515, 0.5517], ["O", "4a", 0.0813, 0.6512, 0.0724], ["O", "4a", 0.1191, 0.634, 0.8407], ["O", "4a", 0.1449, 0.974, 0.7874], ["O", "4a", 0.1579, 0.2251, 0.1835], ["O", "4a", 0.178, 0.3942, 0.9957], ["O", "4a", 0.2171, 0.3095, 0.7808], ["O", "4a", 0.2411, 0.9893, 0.0763]], "relaxed_in": "r²SCAN", "before_relaxation": {"source": "a calculated one from the Materials Project", "space_group": "P2_12_12_1", "cell": {"a": 7.484, "b": 9.465, "c": 12.077}, "sites": [["Cr", "4a", 0.1947, 0.0541, 0.1967], ["Th", "4a", 0.2163, 0.5223, 0.6749], ["I", "4a", 0.148, 0.7593, 0.9567], ["I", "4a", 0.2243, 0.2348, 0.9177], ["O", "4a", 0.008, 0.6764, 0.5754], ["O", "4a", 0.01, 0.9738, 0.2462], ["O", "4a", 0.0717, 0.3517, 0.5493], ["O", "4a", 0.0763, 0.6494, 0.073], ["O", "4a", 0.1197, 0.6344, 0.8401], ["O", "4a", 0.1357, 0.9679, 0.7865], ["O", "4a", 0.1565, 0.2259, 0.1804], ["O", "4a", 0.1827, 0.3974, 0.994], ["O", "4a", 0.224, 0.3099, 0.7787], ["O", "4a", 0.247, 0.9892, 0.0743]]}}, "values": {"formation_energy_eV_per_atom": -1.574, "energy_above_hull_meV_per_atom": 0, "cohesive_energy_eV_per_atom": 4.46, "band_gap_eV": 2.95, "gap_is_direct": false, "least_direct_gap_eV": 2.98, "density_g_per_cm3": 5.51, "volume_Å3_per_atom": 15.01, "magnetic_order": "none", "formation_energy_with_spin_orbit_eV_per_atom": -1.565, "band_gap_with_spin_orbit_eV": 2.93, "least_direct_gap_with_spin_orbit_eV": 2.97, "dimensions_of_bonding": 3, "is_polar": false, "nearest_neighbours_Å": {"Cr–O": 1.62, "I–O": 1.8, "Th–O": 2.36}, "neighbours": {"Cr": "4 O (1 at 1.62, 1 at 1.64 and 2 at 1.66 Å) [CrO₄ tetrahedron]", "Th": "9 O at 2.36 to 2.79 Å", "I1 and I2": "3 O at 1.80 to 1.83 Å [IO₃ trigonal pyramid]", "O1, O3, O4, O5, O8 and O9": "1 I at 1.80 to 1.83 Å and 1 Th at 2.36 to 2.53 Å", "O2 and O7": "1 Cr at 1.64 to 1.66 Å and 1 Th at 2.37 to 2.54 Å", "O6": "1 Cr at 1.66 Å and 1 Th at 2.79 Å", "O10": "1 Cr at 1.62 Å"}, "shortest_distances_of_other_pairs_Å": {"Cr–Th": 3.93}, "lowest_mixture_of_other_formulas": [{"formula": "Th(IO3)4", "space_group": "P4_2/n", "share_of_atoms": 0.607, "formation_energy_eV_per_atom": -0.984, "structure_is_by_analogy": true}, {"formula": "Cr5O12", "space_group": "Pbcn", "share_of_atoms": 0.243, "formation_energy_eV_per_atom": -1.969, "structure_is_from": "the Materials Project"}, {"formula": "ThO2", "space_group": "Fm-3m", "share_of_atoms": 0.107, "formation_energy_eV_per_atom": -4.194, "structure_is_from": "the Materials Project"}, {"formula": "O2", "space_group": "C2/m", "share_of_atoms": 0.043, "formation_energy_eV_per_atom": -0.028, "structure_is_from": "the Materials Project"}], "energy_above_that_mixture_meV_per_atom": -47}, "notes_on_the_results": {"notes": ["DFT reaches this structure both by itself and after a learned potential has taken the relaxation's first steps. No distortion of lower symmetry was looked for, except any that an order of spins or orbitals brings, so the crystal may be unstable against one.", "Through its 4 O, Cr shares corners with 3 Th. Through its 9 O, Th shares corners with 3 Cr and 6 I. Through its 3 O, each I shares corners with 3 Th.", "The formation energy is relative to antiferromagnetic bcc Cr, fcc Th, solid I₂ and O₂ molecules.", "The relaxed crystal is itself among the listed phases, one from the Materials Project, and the Materials Project or the COD lists a sample in its space group.", "No moments survive from a start with parallel spins.", "The band gap is indirect, from a point near k = (0, 0, 0.39) to the zone-boundary point k = (0.5, 0, 0). The least direct gap lies at a point near k = (0, 0, 0.39). Here k is in the reciprocal axes of the conventional cell."]}, "run_times": {"relaxation_and_ground_state": ["The learned potential PET-OMat, first guess at the structure, which DFT may not use (56 atoms): 21 s on 4 vCPUs (Intel Xeon).", "Our DFT code, r²SCAN single point, 3 runs (56 atoms): from 26 s (12 k-points, spin-polarised) to 45 s (18 k-points, spin-polarised) on 16 vCPUs (AMD EPYC), summing to 1.8 min.", "Our DFT code, r²SCAN single point (56 atoms, 8 k-points): 25 s on 4 vCPUs (AMD EPYC).", "Our DFT code, r²SCAN relaxation, 3 runs (56 atoms): from 18 s (12 k-points, 2 steps) to 88 s (18 k-points, 13 steps) on 16 vCPUs (AMD EPYC), summing to 2.1 min.", "Our DFT code, r²SCAN single point with band energies, 3 runs (56 atoms, 12 k-points): from 26 s (bands at 7 k-points) to 55 s (bands at 47 k-points) on 16 vCPUs (AMD EPYC), summing to 1.9 min.", "Our DFT code, r²SCAN+SOC single point with band energies (56 atoms, 8 k-points, bands at 13 k-points): 1.8 min on 16 vCPUs (AMD EPYC).", "Together these used 2.1 vCPU-hours."]}}